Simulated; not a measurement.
{"subject": "A step of wet etching: the Si–Cl bond of SiH₂(SiH₃)–Cl, attacked in water by water, helped by HF, with 3 further water molecules", "context": "The cluster is a free molecule that stands for one site of silicon after a halogen's etch, with no lattice to hold it. The etchant is met in dilute HF. Clusters and etchants are crossed systematically, so this needn't be a workable etch, and one step's rate isn't a film's etch rate.", "cluster_smiles": "[SiH3][SiH2:1][Cl:2]", "etchant_smiles": "[OH2:3].F", "numbered_atoms": "1 is the centre, 2 leaves it, and 3 or an atom like it attacks. Protons on N, O, S and halogens are free to move, so the names are of the starting forms.", "total_charge": 0, "method": {"search": "A learned potential (OrbMol-v2), with a correction for the solvent that we fitted to DFT, searched at random for the complexes, intermediates and saddles, with protons passing directly or by way of the other molecules. It kept only paths on which the named etchant breaks the named bond, though a water may bind the centre too, and which leave the cluster's other bonds whole. So an attack by another of the molecules, on another bond or on a capping group may be faster. Most of that search ran on a quicker network that we taught to copy the potential, which then refined the lowest. All structures are closed shells, so no path by way of radicals, or of the solid's own electrons and holes, was searched.", "structures_and_vibrations": "B3LYP-D4 in PySCF, in a C-PCM continuum of water with SMD's radii (but at least 2 Å for metals), then converged the lowest candidates, followed each saddle downhill to both its ends by relaxations in short steps, and gave the vibrations, by differences of its forces. Its basis is def2-SVP on H to F, and def2-TZVP on heavier atoms without the main groups' f functions, with diffuse functions on N, chalcogens and halogens. Every structure, vibration and energy here is from DFT or beyond. ", "energies": "Final energies are single points by PySCF, in the def2-TZVPD basis with density fitting, in SMD's continuum of water at 25 °C, with SMD18's radii for Br and I and at least 2 Å for each metal. Elements past Kr have def2's scalar-relativistic core potentials, and there is no other relativity, no spin–orbit coupling and no counterpoise correction. The second continuum is C-PCM, with 1.2 times the van der Waals radii (1.32 Å for H, and at least 2.4 Å for metals) and no surface tensions. The values in a vacuum are on the same structures. There most ions with two or more negative charges don't bind their last electrons, which only the basis holds in. CCSD(T) is a composite estimate of its basis limit in a vacuum, with ωB97M-V's solvation energy added: Hartree–Fock in quadruple zeta, MP2's correlation extrapolated from triple and quadruple zeta (both by PySCF), and Psi4's DLPNO-CCSD(T) less its local MP2 in triple zeta, with its normal cut-offs, but for a tight one on pairs and looser ones on triples. The bases are jun-cc-pV(n+d)Z for H, B to F and Al to Cl, cc-pwCVnZ for the d block, and aug-cc-pwCVnZ less its highest diffuse shell for the heavier p block, with core potentials from Cu on. The d block's outer cores and the heavier p block's d shells are correlated, and other cores are frozen. On 14 small reactions of ours, the local approximation was 0.014 eV (0.6% of their mean size) from canonical CCSD(T) on average, and at most 0.04 eV (3%), and bound every complex a little too weakly.", "charges_and_bond_orders": "Charges, Wiberg's bond orders (both in intrinsic atomic orbitals) and frontier levels are ωB97M-V's in SMD. Atoms are numbered by their lines in that point's own structure, and angles are in degrees.", "free_energies": "A free energy adds to each method's energy the zero-point and thermal terms of a rigid rotor and harmonic oscillator, with Grimme's free-rotor entropy for soft modes, at 1 mol/L. Each state is the lowest arrangement that was found for it, with no symmetry number or entropy of conformers, so values are for one bond. Changes of conformer and of hydrogen bonds, the moves of protons away from an intermediate's centre or within the reactants' and products' complexes, and a metal's uptake of water are all taken to be fast.", "barriers_and_rates": "The barrier is the largest rise in free energy along the path, from the separate reactants, their complex, or any intermediate that is reached before that rise's top. B3LYP-D4, with estimated thermal terms, judges which minima off the path are so reached. But where such a minimum seemed deep enough to raise the barrier, and its way in lay within about 30 kJ/mol of that top, ωB97M-V at 25 °C settles it for all methods. Every method's barrier is along the path that is lowest by ωB97M-V, which needn't be its own lowest. Rates are Eyring's, with no tunnelling or recrossing. The continuum is that of pure water at 25 °C at every temperature, which is a rough stand-in for a hot or concentrated bath, and its own entropy is counted in the energy. Bringing molecules together costs a gas's entropy here, so a barrier from the separate reactants probably grows too fast with temperature, by roughly 15 kJ/mol in 100 K, and these rates give no reliable activation energy."}, "known_errors": "These calculations missed their check against measurements, in every method. On 31 measured rates of molecules in water, ωB97M-V's barriers are 13 kJ/mol (17%) off on average, which is over a hundredfold in rate. It orders 49 of 53 clearly different pairs of molecules' rates rightly, but its differences are about as far off as the measured ones are large. Against 19 etch rates of Si, Ge and their compounds, each taken as one site's barrier, it's 27 kJ/mol (30%) off, and orders only 16 of 21 clear pairs rightly, so it doesn't predict selectivities. Its 22 activation energies are 30 kJ/mol (51%) too low on average. No molecule tested an oxidation, fluoride's attack on Si, or any bond of Si or Ge but Si–O, and nothing tested HfO₂, ZrO₂, a low-k film or any III–V compound but AlN. Water's own path also runs in such a bath, so a barrier above water's doesn't mean that this etchant slows the step. In our own tests, three new searches in place of the one, with an earlier and less thorough way of following them up, moved 102 barriers by 4 kJ/mol (6%) on average, 13 of them by over 10, and by at most 26. Converging and vibrating the structures again in a triple-zeta basis on every atom moved 21 smaller cases' barriers by 1.2 kJ/mol (1.4%) on average, and by at most 4. The forces leave out the grid's response. Adding it, on a finer grid, moved 34 structures' free energies by 0.3 kJ/mol on average (0.4% of a typical barrier), and by at most 3.", "separate_reactants": {"about": "The zero of every level is the cluster alone at 1 mol/L, and the etchant together with its waters at 1 mol/L, each in the continuum.", "cluster": {"centre": "Si2", "centre's_charge": 0.62, "centre's_neighbours": [{"atoms": "Si2–Cl3", "group": "Cl, which leaves", "length_ang": 2.106, "bond_order": 0.85, "charge": -0.38, "hydrogen_bonds_accepted": 0}, {"atoms": "Si2–Si1", "group": "SiH₃", "length_ang": 2.346, "bond_order": 0.98, "charge": 0.4, "angle_from_the_leaving_atom": 108}, {"atoms": "Si2–H7", "group": "H", "length_ang": 1.482, "bond_order": 0.93, "charge": -0.13, "angle_from_the_leaving_atom": 106}, {"atoms": "Si2–H8", "group": "H", "length_ang": 1.482, "bond_order": 0.93, "charge": -0.13, "angle_from_the_leaving_atom": 106}], "highest_filled_eV": -10.136, "lowest_empty_eV": 0.819}, "etchant_with_its_waters": {"molecules": "HF + 4 H₂O", "highest_filled_eV": -11.544, "imaginary_modes_counted_as_real_per_cm": ["13i"]}}, "mechanism": "associative: the centre takes a new group, and the bond breaks afterwards", "lowest_path_found": [{"point": "the reactants' complex", "molecules": "Si₂H₅Cl + HF + 4 H₂O", "free_energy_at_25_C_kJ_per_mol": {"ωB97M-V": 27.5, "PBE0-D3(BJ)": 29.3, "r²SCAN-D4": 28.3, "LC-ωPBE-D3(BJ)": 29.4, "CCSD(T)": 33.0, "ωB97M-V in C-PCM": 29.0}, "energy_without_thermal_terms_by_ωB97M-V_kJ_per_mol": -24.8, "centre": "Si2", "centre's_charge": 0.62, "centre's_neighbours": [{"atoms": "Si2–Cl3", "group": "Cl, which leaves", "length_ang": 2.169, "bond_order": 0.73, "charge": -0.45, "hydrogen_bonds_accepted": 0}, {"atoms": "Si2–Si1", "group": "SiH₃", "length_ang": 2.343, "bond_order": 0.98, "charge": 0.39, "angle_from_the_leaving_atom": 101}, {"atoms": "Si2–H12", "group": "H", "length_ang": 1.476, "bond_order": 0.93, "charge": -0.13, "angle_from_the_leaving_atom": 101}, {"atoms": "Si2–H13", "group": "H", "length_ang": 1.474, "bond_order": 0.93, "charge": -0.14, "angle_from_the_leaving_atom": 101}], "imaginary_modes_counted_as_real_per_cm": ["13i"]}, {"point": "held point 1", "what": "No lower saddle was found for this part, in which Si2–O7 forms. In its place this is the structure relaxed with Si2–O7 held apart, from which DFT falls to the bonded side when it's let go.", "force_left_on_that_bond_eV_per_ang": 0.03, "free_energy_at_25_C_kJ_per_mol": {"ωB97M-V": 33.5, "PBE0-D3(BJ)": 37.1, "r²SCAN-D4": 35.5, "LC-ωPBE-D3(BJ)": 35.3, "CCSD(T)": 34.6, "ωB97M-V in C-PCM": 40.0}, "energy_without_thermal_terms_by_ωB97M-V_kJ_per_mol": -15.3, "centre": "Si2", "centre's_charge": 0.61, "centre's_neighbours": [{"atoms": "Si2–Cl3", "group": "Cl, which leaves", "length_ang": 2.118, "bond_order": 0.82, "charge": -0.39, "hydrogen_bonds_accepted": 0}, {"atoms": "Si2–Si1", "group": "SiH₃", "length_ang": 2.346, "bond_order": 0.98, "charge": 0.39, "angle_from_the_leaving_atom": 106}, {"atoms": "Si2–O7", "group": "OH₂", "length_ang": 3.369, "bond_order": 0, "charge": -0.84, "hydrogen_bonds_accepted": 0, "angle_from_the_leaving_atom": 169}, {"atoms": "Si2–H12", "group": "H", "length_ang": 1.48, "bond_order": 0.93, "charge": -0.13, "angle_from_the_leaving_atom": 105}, {"atoms": "Si2–H13", "group": "H", "length_ang": 1.478, "bond_order": 0.93, "charge": -0.13, "angle_from_the_leaving_atom": 105}]}, {"point": "intermediate 1", "what": "an adduct", "molecules": "Si₂H₇OCl + HF + 3 H₂O", "free_energy_at_25_C_kJ_per_mol": {"ωB97M-V": 21.6, "PBE0-D3(BJ)": 24.3, "r²SCAN-D4": 22.2, "LC-ωPBE-D3(BJ)": 24.1, "CCSD(T)": 29.6, "ωB97M-V in C-PCM": 25.1}, "energy_without_thermal_terms_by_ωB97M-V_kJ_per_mol": -34.2, "centre": "Si2", "centre's_charge": 0.7, "centre's_neighbours": [{"atoms": "Si2–Cl3", "group": "Cl, which leaves", "length_ang": 2.517, "bond_order": 0.39, "charge": -0.62, "hydrogen_bonds_accepted": 1}, {"atoms": "Si2–Si1", "group": "SiH₃", "length_ang": 2.341, "bond_order": 0.98, "charge": 0.37, "angle_from_the_leaving_atom": 85}, {"atoms": "Si2–O4", "group": "OH₂", "length_ang": 1.879, "bond_order": 0.43, "charge": -0.72, "hydrogen_bonds_accepted": 0, "angle_from_the_leaving_atom": 175}, {"atoms": "Si2–H12", "group": "H", "length_ang": 1.473, "bond_order": 0.94, "charge": -0.13, "angle_from_the_leaving_atom": 88}, {"atoms": "Si2–H13", "group": "H", "length_ang": 1.472, "bond_order": 0.93, "charge": -0.14, "angle_from_the_leaving_atom": 85}]}, {"point": "saddle 1", "what": "Between the two ends of its descents, Si2–Cl3 breaks and H20 moves from O7 to O8.", "unstable_mode_per_cm": "496i", "that_mode_mostly_changes": ["O8–H20", "O7–H20"], "free_energy_at_25_C_kJ_per_mol": {"ωB97M-V": 31.2, "PBE0-D3(BJ)": 28.7, "r²SCAN-D4": 24.9, "LC-ωPBE-D3(BJ)": 31.4, "CCSD(T)": 43.6, "ωB97M-V in C-PCM": 35.3}, "energy_without_thermal_terms_by_ωB97M-V_kJ_per_mol": -21.8, "centre": "Si2", "centre's_charge": 0.75, "centre's_neighbours": [{"atoms": "Si2–Cl3", "group": "Cl, which leaves", "length_ang": 2.69, "bond_order": 0.29, "charge": -0.67, "hydrogen_bonds_accepted": 1}, {"atoms": "Si2–Si1", "group": "SiH₃", "length_ang": 2.339, "bond_order": 0.98, "charge": 0.36, "angle_from_the_leaving_atom": 81}, {"atoms": "Si2–O7", "group": "OH₂", "length_ang": 1.805, "bond_order": 0.5, "charge": -0.77, "hydrogen_bonds_accepted": 0, "angle_from_the_leaving_atom": 176}, {"atoms": "Si2–H12", "group": "H", "length_ang": 1.474, "bond_order": 0.94, "charge": -0.14, "angle_from_the_leaving_atom": 82}, {"atoms": "Si2–H13", "group": "H", "length_ang": 1.472, "bond_order": 0.93, "charge": -0.14, "angle_from_the_leaving_atom": 82}], "other_changing_bonds": [{"atoms": "O7–H20", "length_ang": 1.188, "bond_order": 0.43}, {"atoms": "O8–H20", "length_ang": 1.225, "bond_order": 0.4}]}, {"point": "the products' complex", "molecules": "Si₂H₆O + Cl⁻ + HF + H₃O⁺ + 2 H₂O", "free_energy_at_25_C_kJ_per_mol": {"ωB97M-V": 13.2, "PBE0-D3(BJ)": 6.9, "r²SCAN-D4": 0.8, "LC-ωPBE-D3(BJ)": 15.0, "CCSD(T)": 20.1, "ωB97M-V in C-PCM": 19.2}, "energy_without_thermal_terms_by_ωB97M-V_kJ_per_mol": -46.9, "centre": "Si2", "centre's_charge": 0.85, "centre's_neighbours": [{"atoms": "Si2–Cl3", "group": "Cl, which leaves", "length_ang": 4.135, "bond_order": 0, "charge": -0.72, "hydrogen_bonds_accepted": 3}, {"atoms": "Si2–Si1", "group": "SiH₃", "length_ang": 2.352, "bond_order": 0.98, "charge": 0.35}, {"atoms": "Si2–O4", "group": "OH", "length_ang": 1.677, "bond_order": 0.72, "charge": -0.87, "hydrogen_bonds_accepted": 1}, {"atoms": "Si2–H12", "group": "H", "length_ang": 1.487, "bond_order": 0.91, "charge": -0.17}, {"atoms": "Si2–H13", "group": "H", "length_ang": 1.483, "bond_order": 0.93, "charge": -0.15}], "imaginary_modes_counted_as_real_per_cm": ["21i"]}], "barrier": {"at_25_C_kJ_per_mol": {"ωB97M-V": 33.5, "PBE0-D3(BJ)": 37.1, "r²SCAN-D4": 35.5, "LC-ωPBE-D3(BJ)": 35.3, "CCSD(T)": 43.6, "ωB97M-V in C-PCM": 40.0}, "range_over_the_methods_kJ_per_mol": 10.1, "that_range_as_percent_of_ωB97M-V's_barrier": 30, "by_ωB97M-V_it_runs": "from the separate reactants to held point 1", "its_parts_by_ωB97M-V_kJ_per_mol": {"energy_in_a_vacuum": 19.1, "the_continuum": -34.4, "zero_point_energy": 3.3, "thermal_enthalpy": 3.9, "minus_T_times_entropy": 41.6}, "the_same_rise_by_the_structures'_B3LYP-D4_kJ_per_mol": 40.7}, "rates": [{"celsius": 25, "barrier_by_ωB97M-V_kJ_per_mol": 33.5, "log10_of_the_rate_per_second_with_1_mol_per_L_of_etchant": {"ωB97M-V": 6.9, "PBE0-D3(BJ)": 6.3, "r²SCAN-D4": 6.6, "LC-ωPBE-D3(BJ)": 6.6, "CCSD(T)": 5.2, "ωB97M-V in C-PCM": 5.8}, "log10_of_the_dilute_rate_constant_from_the_separate_reactants_by_ωB97M-V_L_per_mol_s": 6.9}, {"celsius": 80, "barrier_by_ωB97M-V_kJ_per_mol": 42.0, "log10_of_the_rate_per_second_with_1_mol_per_L_of_etchant": {"ωB97M-V": 6.6, "PBE0-D3(BJ)": 6.1, "r²SCAN-D4": 6.4, "LC-ωPBE-D3(BJ)": 6.4, "CCSD(T)": 4.9, "ωB97M-V in C-PCM": 5.7}}], "another_path": {"mechanism": "direct: no adduct of the new group was found to lie on the path", "points": ["the reactants' complex", {"point": "saddle 2", "what": "Between the two ends of its descents, Si2–O4 forms, Si2–Cl3 breaks, H17 moves from O6 to O7 and H18 moves from O4 to O6.", "unstable_mode_per_cm": "610i", "that_mode_mostly_changes": ["O4–H18", "O6–H18"], "free_energy_at_25_C_kJ_per_mol": {"ωB97M-V": 47.4, "PBE0-D3(BJ)": 46.0, "r²SCAN-D4": 43.3, "LC-ωPBE-D3(BJ)": 47.4, "CCSD(T)": 57.2, "ωB97M-V in C-PCM": 53.1}, "energy_without_thermal_terms_by_ωB97M-V_kJ_per_mol": -7.5, "centre": "Si2", "centre's_charge": 0.67, "centre's_neighbours": [{"atoms": "Si2–Cl3", "group": "Cl, which leaves", "length_ang": 2.431, "bond_order": 0.45, "charge": -0.59, "hydrogen_bonds_accepted": 1}, {"atoms": "Si2–Si1", "group": "SiH₃", "length_ang": 2.342, "bond_order": 0.98, "charge": 0.38, "angle_from_the_leaving_atom": 87}, {"atoms": "Si2–O4", "group": "OH₂", "length_ang": 1.943, "bond_order": 0.39, "charge": -0.72, "hydrogen_bonds_accepted": 1, "angle_from_the_leaving_atom": 175}, {"atoms": "Si2–H12", "group": "H", "length_ang": 1.474, "bond_order": 0.93, "charge": -0.13, "angle_from_the_leaving_atom": 90}, {"atoms": "Si2–H13", "group": "H", "length_ang": 1.472, "bond_order": 0.93, "charge": -0.14, "angle_from_the_leaving_atom": 87}], "other_changing_bonds": [{"atoms": "O4–H18", "length_ang": 1.202, "bond_order": 0.43}, {"atoms": "O6–H18", "length_ang": 1.219, "bond_order": 0.41}]}, "the products' complex"], "barrier_at_25_C_kJ_per_mol": {"ωB97M-V": 47.4, "PBE0-D3(BJ)": 46.0, "r²SCAN-D4": 43.3, "LC-ωPBE-D3(BJ)": 47.4, "CCSD(T)": 57.2, "ωB97M-V in C-PCM": 53.1}}, "other_minima": [{"point": "intermediate 2", "what": "an adduct", "molecules": "Si₂H₅ClF⁻ + H₃O⁺ + 3 H₂O", "free_energy_at_25_C_kJ_per_mol": {"ωB97M-V": 4.4, "PBE0-D3(BJ)": 9.7, "r²SCAN-D4": 4.4, "LC-ωPBE-D3(BJ)": 11.8, "CCSD(T)": 14.0, "ωB97M-V in C-PCM": 13.9}, "energy_without_thermal_terms_by_ωB97M-V_kJ_per_mol": -55.2, "centre": "Si2", "centre's_charge": 0.78, "centre's_neighbours": [{"atoms": "Si2–Cl3", "group": "Cl, which leaves", "length_ang": 2.503, "bond_order": 0.41, "charge": -0.68, "hydrogen_bonds_accepted": 0}, {"atoms": "Si2–Si1", "group": "SiH₃", "length_ang": 2.341, "bond_order": 0.98, "charge": 0.36, "angle_from_the_leaving_atom": 84}, {"atoms": "Si2–F5", "group": "F", "length_ang": 1.774, "bond_order": 0.41, "charge": -0.61, "hydrogen_bonds_accepted": 2, "angle_from_the_leaving_atom": 179}, {"atoms": "Si2–H12", "group": "H", "length_ang": 1.476, "bond_order": 0.92, "charge": -0.16, "angle_from_the_leaving_atom": 86}, {"atoms": "Si2–H13", "group": "H", "length_ang": 1.476, "bond_order": 0.92, "charge": -0.16, "angle_from_the_leaving_atom": 86}]}], "net_reaction": {"about": "That bond's reaction with the neutral reagent, between separate molecules in the continuum with no explicit water, each at 1 mol/L but for water, which is pure. Against eight measured equilibria, ωB97M-V's net reactions are 28 kJ/mol (109%) too favourable for the four in which HF replaces a borate's OH, and 6 (47%) off on average for the rest.", "smiles": "O + [SiH3][SiH2]Cl >> Cl + O[SiH2][SiH3]", "free_energy_at_25_C_kJ_per_mol": {"ωB97M-V": 10.9, "PBE0-D3(BJ)": 16.6, "r²SCAN-D4": 11.0, "LC-ωPBE-D3(BJ)": 12.1, "CCSD(T)": 12.0, "ωB97M-V in C-PCM": 4.5}, "energy_without_thermal_terms_by_ωB97M-V_kJ_per_mol": 25.0}, "other_saddles_or_held_points": {"about": "These are the structures' own B3LYP-D4 energies, with no thermal terms, above the reactants' complex. None is on the paths above.", "list": [{"between": ["the reactants' complex", "intermediate 2"], "is_a_saddle": true, "energy_kJ_per_mol": 3.6, "changing_bonds_ang": ["Si–F 2.56", "F–H 1.14", "O–H 1.57", "O–H 1.02", "O–H 1.20"]}, {"between": ["the reactants' complex", "an adduct"], "is_a_saddle": true, "energy_kJ_per_mol": 14.5, "changing_bonds_ang": ["Si–O 1.87", "O–H 1.26", "O–H 1.17"]}, {"between": ["intermediate 1", "an adduct"], "is_a_saddle": true, "energy_kJ_per_mol": 15.0, "changing_bonds_ang": ["Si–Cl 2.47", "Si–O 1.88", "O–H 1.23", "O–H 1.20"]}, {"between": ["intermediate 2", "a side reaction's product"], "is_a_saddle": false, "energy_kJ_per_mol": 17.7, "changing_bonds_ang": ["Si–Cl 4.12"]}, {"between": ["the products' complex", "an adduct"], "is_a_saddle": false, "energy_kJ_per_mol": 33.2, "changing_bonds_ang": ["Si–Cl 4.13"]}]}, "starts_in_the_search": 11125, "doubts": ["Some of these results are doubtful; see the notes after them."], "series": ["Si–Cl, with H or SiH₃ on the centre, in which what changes is the number of SiH₃ groups on the centre", "SiH₂(SiH₃)–Cl with each etchant"], "structures_ang": {"the separate cluster": ["Si -0.390 0.420 -1.075", "Si 0.310 -0.227 1.068", "Cl 1.082 -2.182 0.932", "H 0.766 0.364 -2.006", "H -1.452 -0.507 -1.543", "H -0.924 1.805 -1.026", "H 1.406 0.615 1.602", "H -0.799 -0.286 2.048"], "the reactants' complex": ["Si 1.104 1.119 -2.532", "Si 1.466 1.342 -0.228", "Cl 3.626 1.534 -0.174", "O -1.267 -1.492 -1.183", "F -0.456 -1.878 2.785", "O 0.269 -2.673 0.636", "O -1.503 0.637 2.513", "O -1.042 1.001 -0.112", "H 1.509 -0.249 -2.947", "H 1.966 2.100 -3.241", "H -0.309 1.348 -2.924", "H 1.049 2.606 0.410", "H 1.280 0.148 0.616", "H -0.134 -2.213 1.863", "H -2.182 -1.813 -1.171", "H -1.255 0.930 0.858", "H 1.169 -2.355 0.457", "H -0.309 -2.258 -0.072", "H -0.981 1.249 3.055", "H -1.113 -0.248 2.679", "H -1.581 1.731 -0.454", "H -1.307 -0.567 -0.835"], "held point 1": ["Si -0.771 2.011 0.016", "Si 1.351 2.583 0.837", "Cl 1.271 4.666 1.215", "O 1.022 -0.956 -2.031", "F -0.265 -0.580 2.244", "O -2.102 -1.608 1.068", "O 2.009 -0.713 0.613", "O -1.370 -2.220 -1.424", "H -0.795 0.647 -0.557", "H -1.116 2.992 -1.047", "H -1.767 2.121 1.111", "H 2.444 2.404 -0.145", "H 1.708 1.968 2.133", "H 1.609 -1.436 -2.638", "H 0.877 -0.093 -2.453", "H -1.044 -1.028 1.754", "H -2.379 -2.432 1.500", "H -1.820 -1.865 0.141", "H 1.219 -0.707 1.186", "H 1.662 -0.788 -0.299", "H -1.231 -3.170 -1.558", "H -0.512 -1.797 -1.666"], "intermediate 1": ["Si 1.383 0.674 0.831", "Si -0.144 0.962 -0.920", "Cl -0.585 3.201 0.141", "O 0.033 -0.723 -1.733", "F -2.147 -0.862 1.897", "O -1.000 -2.438 -0.067", "O 2.443 -1.333 -2.531", "O -2.406 1.549 2.106", "H 2.445 1.710 0.741", "H 2.040 -0.663 0.774", "H 0.705 0.798 2.145", "H 0.289 1.682 -2.130", "H -1.583 0.730 -0.723", "H -0.331 -1.466 -1.144", "H 0.959 -0.984 -2.048", "H -2.222 0.146 1.963", "H -1.404 -1.902 0.649", "H -0.325 -2.979 0.372", "H 2.819 -0.620 -3.074", "H 3.039 -1.401 -1.767", "H -2.174 1.825 3.007", "H -1.835 2.096 1.512"], "saddle 1": ["Si -0.615 1.484 1.256", "Si 1.467 1.022 0.296", "Cl 1.892 -0.029 2.735", "O -1.815 -0.959 -1.563", "F -0.380 -2.743 -0.099", "O 0.111 -2.476 2.246", "O 1.283 1.661 -1.382", "O -0.243 0.605 -2.924", "H -1.295 0.234 1.677", "H -1.505 2.172 0.276", "H -0.466 2.377 2.433", "H 2.616 1.859 0.684", "H 1.749 -0.359 -0.133", "H -0.179 -2.607 0.896", "H -1.321 -1.569 -0.972", "H 0.243 0.048 -3.555", "H -0.707 -2.314 2.745", "H 0.684 -1.680 2.418", "H 1.227 2.625 -1.494", "H 0.543 1.142 -2.153", "H -0.856 -0.011 -2.398", "H -2.433 -0.481 -0.988"], "the products' complex": ["Si 1.937 -1.402 1.986", "Si 0.246 -2.414 0.702", "Cl 1.692 0.682 -1.626", "O -0.207 -1.454 -0.596", "F -1.853 1.771 0.966", "O 0.471 2.261 0.739", "O -1.120 1.301 -2.895", "O -2.231 0.094 -0.961", "H 2.198 -2.250 3.180", "H 1.519 -0.051 2.443", "H 3.195 -1.277 1.207", "H 0.706 -3.737 0.202", "H -0.988 -2.619 1.499", "H 0.953 1.981 1.536", "H 0.473 -0.833 -0.979", "H -2.188 0.734 -0.190", "H -0.825 1.978 0.876", "H 0.875 1.747 -0.012", "H -1.300 2.255 -2.921", "H -0.178 1.219 -2.605", "H -1.860 0.620 -1.780", "H -1.513 -0.606 -0.770"], "saddle 2": ["Si 0.265 -0.096 -2.194", "Si -1.007 0.984 -0.549", "Cl 0.161 3.023 -1.172", "O -1.898 -0.607 0.122", "F -3.685 -0.098 1.840", "O -0.335 -2.012 1.320", "O 2.039 -0.999 1.041", "O 2.388 1.712 0.775", "H 0.007 -1.563 -2.230", "H 1.714 0.118 -1.961", "H -0.092 0.468 -3.522", "H -2.289 1.604 -0.930", "H -0.515 1.197 0.821", "H -0.553 -2.007 2.267", "H -2.347 -1.153 -0.548", "H -3.002 -0.298 1.175", "H 0.593 -1.603 1.228", "H -1.142 -1.325 0.719", "H 2.491 -1.403 0.285", "H 2.132 -0.021 0.911", "H 3.282 1.901 0.449", "H 1.792 2.178 0.153"], "intermediate 2": ["Si 0.714 2.040 0.603", "Si -0.175 2.214 -1.556", "Cl 0.488 4.619 -1.356", "O -2.257 -0.781 0.085", "F -0.655 0.515 -1.729", "O -0.360 -2.432 0.582", "O 1.120 -1.547 -1.319", "O 0.671 -1.786 2.862", "H -0.011 2.938 1.539", "H 0.619 0.657 1.153", "H 2.152 2.418 0.607", "H 0.720 2.178 -2.730", "H -1.547 2.721 -1.754", "H -3.044 -1.172 -0.325", "H -1.818 -0.264 -0.624", "H 1.202 -2.139 -2.083", "H 0.065 -2.187 1.478", "H -1.177 -1.823 0.443", "H 0.290 -2.156 -0.164", "H 0.549 -0.807 -1.617", "H 1.014 -0.878 2.800", "H 1.439 -2.328 3.105"]}, "notes_on_the_results": {"doubts": ["The highest point of the climb is held point 1, and no saddle, so the barrier is only a rough one."]}, "run_times": ["search by a learned potential (OrbMol-v2) plus a model of solvation, 2 runs (14 to 22 atoms): 386 to 1,050 s each on 16 vCPUs (AMD EPYC).", "convergence of saddles, with the descents to their ends, by B3LYP-D4 in C-PCM water, in PySCF, 10 runs (22 atoms): 153 to 820 s each on 8 vCPUs (AMD EPYC, Intel Xeon).", "relaxation of the lowest candidates by B3LYP-D4 in C-PCM water, in PySCF, 4 runs (22 atoms): 371 to 476 s each on 8 vCPUs (AMD EPYC, Intel Xeon).", "vibrations by B3LYP-D4 in C-PCM water, in PySCF, 7 runs (22 atoms): 303 to 619 s each on 16 vCPUs (AMD EPYC, Intel Xeon).", "def2-TZVPD single points in PySCF, in four functionals in SMD water, and in ωB97M-V also in C-PCM and a vacuum, 14 runs (2 to 22 atoms): 9 to 525 s each on 4 vCPUs (AMD EPYC, Intel Xeon).", "search by a learned potential (OrbMol-v2) plus a model of solvation, 4 runs (2 to 9 atoms): 9 to 26 s each on 4 vCPUs (AMD EPYC).", "relaxation of the lowest candidates by B3LYP-D4 in C-PCM water, in PySCF, 5 runs (2 to 14 atoms): 15 to 144 s each on 4 vCPUs (AMD EPYC).", "vibrations by B3LYP-D4 in C-PCM water, in PySCF, 5 runs (2 to 14 atoms): 7 to 233 s each on 4 vCPUs (AMD EPYC)."]}